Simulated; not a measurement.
{"fragment": "RuCl4", "formula": "RuCl4", "covered_by": "Al*, 14 in the cell, or 13.8 a nm²", "face": "Ru(0001)", "about": "Part of a network of reactions for the thermal atomic layer deposition of Ru on itself. The slab was cut from the crystal at rev-vdW-DF2's lattice (a = 2.711, c = 4.276 Å), and is 6.4 Å thick, with its lowest 50% of atoms held. In rev-vdW-DF2's tests of this slab with Cl, CO and an adatom, a finer k-mesh than the energies' moved an energy of adsorption by up to 0.01 eV (0.5%), a wider cell (where the site was the same) by 0.01 eV (0.6%), and more held layers by 0.07 eV (3.3%), where the percentages are of those energies' mean size.", "method": "Plane-wave PAW DFT in our DFT code. rev-vdW-DF2 made the structures and vibrations, from starts that learned potentials proposed, and r²SCAN+rVV10, optB88-vdW and RPBE are single points on those structures. optB88-vdW is close kin to rev-vdW-DF2, so their agreement shows little. RPBE has no dispersion, so it binds large fragments too weakly, to the slab and to each other. A star marks what is adsorbed. Energies are electronic, with no zero-point energy unless they say so. PET-MAD ran with D3 dispersion. The slab is Ru64, with its lowest 32 atoms held, in a cell of 1.02 nm² by 25 Å, with a dipole correction. Its k-mesh is 2×2 shifted for structures and 3×3 shifted for energies, which are extrapolated from a Gaussian smearing of 0.2 eV. Each energy had a search for lower electronic states. rev-vdW-DF2's also tested for a magnet, and the other methods have spin only where it found one. In a bond or a structure the slab's atoms are marked (s) and the layer's (l), and z is from the slab's highest atom under the layer alone. Atoms count as bonded within 1.22 times the sum of their covalent radii plus 0.1 Å, and hollows of different stacking aren't told apart. Wavenumbers are with the slab held still, so by the reduced mass the stretch of a bond to one of its atoms is too low, by up to about half where that atom is much the lighter. The layer is held still too, so the stretch of a heavy atom's bond to one of its light atoms can be several times too low. The layer serves as the surface. Its atoms stay near their places in the lowest arrangement found in which all touch the slab, and none of the slab's moves by over about 1.8 Å. Each energy is taken against that layer alone. Whatever the equation names is added to the whole layer. Whether such a layer would form, or last at a process's temperature, isn't tested here.", "the_layer_alone_in_rev-vdW-DF2": {"copies_by_their_bonds": {"Al to 3 Ru": 14}, "contacts_of_bonding_length_between_copies": {"Al–Al": 36}}, "known_errors": ["Against 9 binding energies of H, O and small molecules on Ru, Rh and Ir, derived from measurements, the mean absolute error was 0.33 eV (29% of the mean size) in rev-vdW-DF2, 0.49 (43%) in r²SCAN+rVV10, 0.33 (29%) in optB88-vdW and 0.29 (25%) in RPBE. In rev-vdW-DF2, all of them were too strong. RPBE's error is mostly that of NH₃ and two alkanes, which it binds too weakly or not at all. In rev-vdW-DF2, 7 differences between them of over 0.2 eV (0.61 on average) were 25% off, and 100% had the right sign. So rev-vdW-DF2 missed our pass mark (0.2 eV and 25%, with differences under 50% off and 85% right in sign). Trends between faces are barely tested. No measured case had a halogen, a precursor or a large ligand, or was on Mo or a compound.", "In all 26 whole reactions that were checked against tabulated enthalpies (of metal halides, carbonyls and RuO₄), all four methods put the way from the gaseous precursor to the film too far uphill, by a mean 1.6 to 1.9 eV a molecule (47% to 57% of the mean size). Their spread doesn't show this error, and how it's shared among the steps is unknown.", "That check is of clean faces. Among spectators only two values were checked, water's binding among O on Ru and CO's barrier to burning among O on Rh (with 0.44 of a layer, against the measured 0.5), and the mean absolute error was 0.18 eV (20% of the mean size) in rev-vdW-DF2, 0.33 (37%) in r²SCAN+rVV10, 0.18 (21%) in optB88-vdW and 0.27 (30%) in RPBE. These are too few for a pass.", "A lower arrangement may exist. A fragment that is no step's reactant has seldom had such a start.", "Of 161 random states and tops on covered faces, a search twice as long from another seed found one lower by over 0.1 eV for 29 (18%), by 1.12 eV at most, and only a higher one for 25. It found one for 1 of the 2 that had none.", "In 14 random cases with no spin in the narrower cells, VASP's r²SCAN+rVV10 gave the saddles' heights over their two ends within 0.008 eV of this program's on average (1.0% of their mean size), and 0.04 eV at worst."], "search": "The learned potential PET-MAD relaxed 112 starts, and then 96 changes to the lowest. The starts brought the free molecule down onto the layer, and as that could bond its centre to the surface, 72 more were docked. Another learned potential relaxed the lowest again, with more starts. DFT relaxed 5 of the proposed structures.", "reaction": "RuCl4(g) → RuCl4*", "its_energy_eV": {"covered": {"rev-vdW-DF2": -5.84, "r²SCAN+rVV10": -6.24, "optB88-vdW": -5.91, "RPBE": -4.18, "range": "2.06 eV, 37% of their mean size (0.40 eV without RPBE)", "signs": "agree"}, "clean": {"rev-vdW-DF2": -6.16, "r²SCAN+rVV10": -6.74, "optB88-vdW": -6.04, "RPBE": -3.91}}, "rise_from_the_clean_face_eV": {"rev-vdW-DF2": 0.32, "r²SCAN+rVV10": 0.5, "optB88-vdW": 0.13, "RPBE": -0.27, "range": "0.77 eV, 252% of their mean size (0.37 eV without RPBE)", "signs": "differ, but only by RPBE's"}, "in_rev-vdW-DF2": {"bonded": "Ru to 2 Al; Cl to 1 Al (×4)", "bonded_on_the_clean_face": "Ru to 3 Ru; Cl to 1 Ru (×2); Cl to 2 Ru (×2)", "bonds_to_the_slab_Å": {"Ru1–Al(l)": [2.39, 2.54], "Cl2–Al(l)": [2.4], "Cl3–Al(l)": [2.42], "Cl4–Al(l)": [2.42], "Cl5–Al(l)": [2.4]}, "own_bonds_Å": {"Ru1–Cl2": 2.43, "Ru1–Cl3": 2.39, "Ru1–Cl4": 2.39, "Ru1–Cl5": 2.43}, "bader_charge_e": -3.06, "bader_charges_e": {"Ru1": -0.29, "Cl2": -0.7, "Cl3": -0.69, "Cl4": -0.69, "Cl5": -0.7}, "work_function_eV": {"the_layer_alone": 4.55, "with_it": 4.74}, "structure_Å": "Ru1 0.00 0.00 3.97; Cl2 2.34 0.66 4.12; Cl3 -0.50 2.31 4.34; Cl4 -2.25 -0.73 4.34; Cl5 0.60 -2.35 4.12; Al(l) -1.38 0.80 1.99; Al(l) 0.93 -0.54 1.84; Al(l) 3.47 0.88 2.02; Al(l) -0.31 3.33 2.15; Al(l) -3.04 -1.40 2.15; Al(l) 0.98 -3.45 2.02"}, "notes": ["Each method takes the free molecule at its own lowest spin, with 0 unpaired electrons in rev-vdW-DF2, but 4 in r²SCAN+rVV10. On the surface they all began from rev-vdW-DF2's spin, so one that favours another may bind it too weakly, by up to several tenths of an eV."], "doubts": ["Some of these results are doubtful; see the notes after them."], "notes_on_the_results": {"doubts": ["On PET-MAD 47 of 112 starts of RuCl4* on the clean face broke up, so it may split as it lands. Its state is only the lowest that stayed whole."]}, "run_times": ["a search for a fragment's layers with the learned potential PET-MAD (84 atoms): 786 s on 16 vCPUs (AMD EPYC).", "anneals by molecular dynamics, and relaxations with a learned potential, and not DFT (78 atoms): 122 s on one shared H100.", "relaxations with a learned potential, and not DFT, 2 runs (78 to 83 atoms): 1 to 12 s each on one shared H100.", "rev-vdW-DF2 relaxation of a slab in our DFT code, 8 runs (78 to 83 atoms): 26 to 231 s each on 16 vCPUs (AMD EPYC, Intel Xeon).", "rev-vdW-DF2 single point on a slab in our DFT code, with a search for lower electronic states, 5 runs (78 to 83 atoms): 35 to 893 s each on 16 vCPUs (AMD EPYC, Intel Xeon).", "a search for a fragment's poses with the learned potential PET-MAD (83 atoms): 638 s on 16 vCPUs (AMD EPYC).", "r²SCAN+rVV10 single point on a slab in our DFT code, with a search for lower electronic states, 2 runs (78 to 83 atoms): 201 to 495 s each on 16 vCPUs (Intel Xeon).", "optB88-vdW single point on a slab in our DFT code, with a search for lower electronic states, 2 runs (78 to 83 atoms): 64 to 203 s each on 16 vCPUs (Intel Xeon).", "RPBE single point on a slab in our DFT code, with a search for lower electronic states, 2 runs (78 to 83 atoms): 40 to 59 s each on 16 vCPUs (AMD EPYC, Intel Xeon).", "rev-vdW-DF2 force constants of an adsorbate by finite differences in our DFT code (83 atoms): 394 s on 16 vCPUs (AMD EPYC)."]}